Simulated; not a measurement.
{"formula": "Ba2WO3F4", "space_group": "Cc", "property": "doping limits", "method": {"name": "r²SCAN supercells of the charged native defects, at one k-point, corrected for their size, and set against HSE06's band edges", "program": "VASP 6.6.1, with our DFT code for the band edges and the permittivity, and pydefect 0.10.1 for the correction", "known_error": "Where two crystals' limits differed by 0.75 eV or more, the one with the lower value had reached the higher measured carrier density in 26 of 26 p-type pairs, mostly against three oxides, and 36 of 47 n-type ones, and in wide gaps the limits can be too hopeful by 0.7 eV or more."}, "notes": ["The limits are from vacancies of Ba, W, O and F; interstitial Ba, W, O and F; the antisites F on O, F on Ba, F on W, O on Ba, O on W, Ba on F, Ba on O, W on F, W on O, W on Ba and O on F. Of the sites of F, only three were calculated. Net charges are in brackets, with any spin. With its electrons paired, each is taken at its usual charges, or, if it has none, at growing charges of both signs, up to one that is too great for it, and beyond 4 only as far as its ions' full charges lead. Unpaired electrons are tried where one of those states has a level for them. A listed state needn't be the defect's stable one anywhere in the gap, and at a high charge may include carriers that the host traps beside it. The supercell has 80 atoms, and its images lie 11.5 Å apart. There, at one mean-value k-point, away from Γ, VASP relaxed 213 defect structures with PBEsol, and then, with r²SCAN, each defect's best at each charge that it held. A relaxation stops, often at its first step in the second functional, once it is predicted to gain under 4 meV more in the first or 8 meV in the second, and that gain is counted. One that runs out of steps may have up to 50 meV left. The size correction (after Kumagai and Oba) uses a static permittivity of 10.4 to 19.5 by axis.", "A limit is the Fermi level at which the first of these native defects costs nothing, and says nothing of whether a dopant dissolves or is shallow. The growth may be as rich in F as the element is at 0 K, and isn't limited by the hot gas.", "The remaining notes are on the crystal's structure and ground state.", "In a wide-gap oxide of Ti, V, Nb, Ta, Mo or W, the gap in r²SCAN is typically 0 to 15% below the measured edge of absorption, by our tests.", "With spin–orbit coupling a gap in r²SCAN is usually too narrow, so it needn't be nearer the real one than the gap without."], "caution": "Some of these results are doubtful; see the notes after them.", "values": {"host_band_gap_eV": 5.29, "p_type_limit_above_valence_band_eV": 2.45, "n_type_limit_below_conduction_band_eV": 0.02, "growth_for_these_limits": "the best for each doping", "are_only_lower_bounds": true}, "structure": {"cell": {"a": 11.481, "b": 9.438, "c": 7.186, "beta": 126.06}, "sites": [["Ba", "4a", 0, 0.1181, 0], ["Ba", "4a", 0.2076, 0.3246, 0.6716], ["W", "4a", 0.3827, 0.031, 0.5483], ["O", "4a", 0.0583, 0.4077, 0.1783], ["O", "4a", 0.2833, 0.1835, 0.3929], ["O", "4a", 0.3674, 0.0607, 0.7919], ["F", "4a", 0.0022, 0.1507, 0.3785], ["F", "4a", 0.1886, 0.0834, 0.893], ["F", "4a", 0.32, 0.4628, 0.0567], ["F", "4a", 0.4619, 0.1664, 0.1905]], "relaxed_in": "r²SCAN", "starting_structure": "a calculated one from the Materials Project"}, "ground_state": {"method": "r²SCAN", "program": "our DFT code", "energy_above_hull_meV_per_atom": 0, "magnetic_order": "none"}, "notes_on_the_results": {"notes": ["Aligned by the mean electrostatic potential, HSE06's valence-band top lies 0.73 eV below r²SCAN's, and its conduction-band bottom 0.43 eV above r²SCAN's, whose gap is 4.13 eV with the supercell's settings. These values leave out spin–orbit coupling, which narrows the ground state's gap by 0.11 eV. HSE06 can make a gap this wide too narrow, and both limits too hopeful. In our tests the limits were up to 0.7 eV too hopeful in main-group oxides and nitrides, and the gaps fell shortest in salts, while those of titanates and a tantalate were about right. The chemical potentials are bounded by the crystal's competing phases, calculated in our DFT code with r²SCAN at 0 K, and by O₂ at 1000 K and 1 bar, with free energies from CODATA and the NIST-JANAF tables. Any lower form of its own formula is ignored.", "p-type limit: 2.45 eV, counted from the valence-band top into the gap. With the Fermi level there, the F vacancy (+) and F on O (+) cost nothing. This is in the growth that favours p-type doping most, with chemical potentials, counted from the elements at 0 K, of −7.12 eV for Ba, −6.17 eV for W, −1.10 eV for O and −2.71 eV for F, in equilibrium with O₂ gas at 1000 K and 1 bar and solid BaF₂ from the Materials Project.", "In that growth, with the Fermi level at the valence-band top, the formation energies, in the order in which the donors would pin it, are −2.45 eV for the F vacancy (+), −2.45 eV for F on O (+), −3.95 eV for the O vacancy (2+), −6.60 eV for W on Ba (4+), −6.26 eV for Ba on O (4+), −4.53 eV for Ba on F (3+), −8.60 eV for interstitial W (6+), −4.13 eV for W on Ba (3+, spin 1/2), −6.78 eV for interstitial W (5+, spin 1/2), −9.35 eV for W on F (7+), −7.86 eV for W on F (6+, spin 1/2), −8.00 eV for W on O (7+, spin 1/2), −2.06 eV for interstitial Ba (2+), −2.97 eV for Ba on O (3+, spin 1/2), −5.66 eV for W on O (6+), −4.14 eV for W on F (5+), −3.31 eV for W on O (5+, spin 1/2), −1.64 eV for W on F (4+, spin 1/2), −0.29 eV for the O vacancy (+, spin 1/2), −1.03 eV for W on O (4+, spin 1), 1.58 eV for W on F (3+), 1.91 eV for W on O (3+, spin 3/2), 1.72 eV for Ba on O (2+), 1.18 eV for interstitial F (+), 6.37 eV for O on W (4+), 5.64 eV for O on W (3+, spin 1/2), 4.74 eV for W on F (2+, spin 1/2), 4.87 eV for O on Ba (2+, spin 1), 8.55 eV for F on W (3+, spin 1), 5.85 eV for W on O (2+, spin 1), 6.61 eV for O on W (2+), 5.73 eV for O on Ba (+, spin 1/2), 7.35 eV for O on W (+, spin 1/2), 8.48 eV for W on F (+) and 9.58 eV for W on O (+, spin 1/2). Where a defect costs more at a greater charge, by these energies it never takes that charge with the Fermi level in the gap. For a lower form of W on F (5+), a lower form of W on F (7+) and W on O (8+) there is only a rough estimate from PBEsol, by which each would pin the Fermi level later. Around the F vacancy (+), one F atom nearby moves 1.7 Å, to lie between two empty sites, and then has 3 Ba at 2.59 Å, 1 F at 3.10 Å and 1 O at 3.11 Å.", "n-type limit: 0.02 eV, counted from the conduction-band bottom into the gap. With the Fermi level there, the Ba vacancy (2−) and O on F (−) cost nothing. By HSE06's edges that is too near the edge to tell whether n-type doping is hindered. This is in the growth that favours n-type doping most, with chemical potentials, counted from the elements at 0 K, of −4.99 eV for Ba, 0.00 eV for W, −3.16 eV for O and −3.78 eV for F, in equilibrium with elemental W and solid BaF₂ from the Materials Project.", "In that growth, with the Fermi level at the conduction-band bottom, the formation energies, in the order in which the acceptors would pin it, are −0.04 eV for the Ba vacancy (2−), −0.02 eV for O on F (−), 0.94 eV for F on Ba (3−), 0.39 eV for interstitial F (−), 0.92 eV for interstitial O (2−), 4.54 eV for O on Ba (4−), 6.84 eV for the W vacancy (6−), 8.14 eV for F on W (7−), 6.56 eV for the W vacancy (5−, spin 1/2), 4.21 eV for O on Ba (3−, spin 1/2), 9.15 eV for F on W (5−), 3.73 eV for F on Ba (2−, spin 1/2), 11.86 eV for O on W (6−), 9.30 eV for F on W (4−, spin 1/2), 11.65 eV for O on W (5−, spin 1/2), 9.46 eV for O on W (4−), 5.58 eV for O on Ba (2−), 9.40 eV for O on W (3−, spin 1/2), 3.15 eV for interstitial O (−, spin 1/2), 12.00 eV for F on W (3−), 4.06 eV for the Ba vacancy (−, spin 1/2), 5.61 eV for W on F (−), 11.71 eV for O on W (2−), 13.69 eV for F on W (2−, spin 1/2), 8.08 eV for F on Ba (−), 8.48 eV for O on Ba (−, spin 1/2), 15.05 eV for O on W (−, spin 1/2) and 16.28 eV for F on W (−, spin 1). Where a defect costs more at a greater charge, by these energies it never takes that charge with the Fermi level in the gap. For F on W (6−) there is only a rough estimate from PBEsol, by which it would pin the Fermi level later. Around the Ba vacancy (2−), its 7 nearest F (at first 2.69 to 3.01 Å away) move by 0.1 to 0.6 Å outwards, and its 3 nearest O (at first 2.83 to 2.92 Å away) move about 0.05 Å outwards.", "F on Ba (+) and O on Ba (4+) are left out, since each doesn't hold that charge here, and takes electrons from the valence band or from distant atoms. Ba on F (+), the F vacancy (−), O on W (8−), O on W (7−), Ba on F (−), Ba on O (2−), Ba on O (−), W on F (3−), W on F (2−), W on O (2−) and W on O (−) are left out, since each doesn't hold that charge here, and gives electrons to the conduction band or to distant atoms. F on W (+) and O on Ba (3+) are left out, since each gave no energy, so a limit may in truth lie deeper in the gap. Whether a defect holds a charge was tested only in PBEsol or r²SCAN, so a state that is left out might be held with the Fermi level between r²SCAN's band edge and HSE06's. The n-type limit lies beyond r²SCAN's own band edge, so such a state could pin the Fermi level sooner. One of the runs for each of F on Ba (+), F on W (3+, spin 1), O on Ba (2+, spin 1), W on F (5+), W on F (7+), W on O (8+), F on Ba (−), F on W (−, spin 1), O on Ba (4−), O on W (8−), Ba on O (2−) and W on F (−) gave no usable energy, so a cheaper form may have been missed.", "A self-trapped electron in the perfect crystal, which isn't counted here, costs nothing with the Fermi level 0.74 eV below the conduction-band bottom, so by this method it pins the Fermi level there first."]}, "run_times": {"this_property": ["Our DFT code, r²SCAN single point (20 atoms, 32 k-points): 19 s on 4 vCPUs (Intel Xeon).", "Our DFT code, HSE06 single point with band energies (20 atoms, 18 k-points, bands at 2 k-points): 53 s on 16 vCPUs (AMD EPYC).", "Our DFT code, r²SCAN single point with band energies (20 atoms, 60 k-points, bands at 4 k-points): 28 s on 4 vCPUs (Intel Xeon).", "Our DFT code, r²SCAN DFPT Γ-point phonons, permittivity and Born charges with their ground state (20 atoms, 32 k-points, further k-points of its own for the field's response): 57 s on 16 vCPUs (AMD EPYC).", "pydefect, finite-size charge corrections, 264 runs: 1 to 4 s each on 4 vCPUs, summing to 9.3 min.", "Its runs, timed or not, include those on the perfect crystal, and any on an element, but not those behind its hull of competing phases."]}}